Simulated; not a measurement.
{"formula": "MgIrIn", "space_group": "Pmmm", "property": "relaxed structure and formation energy", "method": {"name": "r²SCAN", "program": "our DFT code", "known_error": "On alloys and other crystals with few anions or none in our tests, it missed measured formation enthalpies by 0.05 eV per atom and volumes by 1.5% on average. Its competing phases and elements may have used any of our builds. Put on one zero, their energies agreed within 0.13 meV per atom in nine of ten, but about one magnetic run in fifty ended in another state."}, "notes": ["A learned potential took the relaxation's first steps, and DFT finished it. No distortion of lower symmetry was looked for, except any that an order of spins or orbitals brings, so the crystal may be unstable against one.", "The values with spin–orbit coupling rest on a further run, with no atom moved. All the others leave it out. In our tests on six compounds, our DFT code and VASP differed by 0.01 eV per atom on average in the coupling's effect on the formation energy.", "The hull is built from a list of measured and predicted phases of these elements, in the same method. Most of those were relaxed by a learned potential and then loosely by DFT, which in a few left the potential's cell as it was.", "In our tests the cohesive energies of 22 transition metals missed by 0.4 eV per atom on average, and a compound carries its elements' errors in proportion.", "The states at the Fermi level are averaged over about 0.1 eV.", "The formation energy is relative to hcp Mg, fcc Ir and tetragonal In."], "caution": "Some of these results are doubtful; see the notes after them.", "structure": {"cell": {"a": 2.974, "b": 4.538, "c": 4.544}, "sites": [["Mg", "1a", 0, 0, 0], ["Ir", "1f", 0.5, 0.5, 0], ["In", "1g", 0, 0.5, 0.5]], "relaxed_in": "r²SCAN", "before_relaxation": {"source": "a calculated one from the Alexandria database", "space_group": "Pmmm", "cell": {"a": 2.993, "b": 4.57, "c": 4.595}, "sites": [["Mg", "1a", 0, 0, 0], ["Ir", "1f", 0.5, 0.5, 0], ["In", "1g", 0, 0.5, 0.5]]}}, "values": {"formation_energy_eV_per_atom": -0.388, "energy_above_hull_meV_per_atom": 23, "cohesive_energy_eV_per_atom": 4.13, "band_gap_eV": 0.0, "states_at_fermi_level_per_eV_per_atom": 0.3, "unenhanced_sommerfeld_coefficient_mJ_per_K2_per_mol_of_atoms": 0.71, "density_g_per_cm3": 8.97, "volume_Å3_per_atom": 20.44, "magnetic_order": "none", "formation_energy_with_spin_orbit_eV_per_atom": -0.37, "band_gap_with_spin_orbit_eV": 0.0, "states_at_fermi_level_with_spin_orbit_per_eV_per_atom": 0.32, "dimensions_of_bonding": 3, "is_polar": false, "nearest_neighbours_Å": {"Mg–Ir": 2.71, "Ir–In": 2.72}, "neighbours": {"Mg": "4 Ir at 2.71 Å, 2 Mg at 2.97 Å and 4 In at 3.21 Å", "Ir": "4 Mg at 2.71 Å, 4 In at 2.72 Å and 2 Ir at 2.97 Å", "In": "4 Ir at 2.72 Å, 2 In at 2.97 Å and 4 Mg at 3.21 Å"}, "lowest_mixture_of_other_formulas": [{"formula": "MgIrIn2", "space_group": "Pnma", "share_of_atoms": 0.667, "formation_energy_eV_per_atom": -0.338, "structure_is_by_analogy": true}, {"formula": "MgIr", "space_group": "Cmce", "share_of_atoms": 0.333, "formation_energy_eV_per_atom": -0.401, "structure_is_from": "the Materials Project"}], "energy_above_that_mixture_meV_per_atom": -29}, "notes_on_the_results": {"notes": ["The crystal lies 23 meV per atom above another structure of this formula, one built by analogy with a form of MgRhIn, in space group P4_2/mmc. That structure has a formation energy of −0.412 eV per atom and 20.4 Å³ per atom, and is listed with 6 atoms in its primitive cell. On its own mesh of k-points, that structure's gap is zero in r²SCAN.", "The relaxed crystal is itself among the listed phases, one from Alexandria.", "No lower state came from starting with parallel spins."]}, "run_times": {"relaxation_and_ground_state": ["The learned potential PET-MAD, first guess at the structure, which DFT may not use (3 atoms): 10 s on 4 vCPUs (AMD EPYC).", "Our DFT code, r²SCAN single point, 4 runs (3 atoms): from 6 s (144 k-points, spin-polarised) to 12 s (504 k-points, spin-polarised, light settings) on 4 vCPUs, summing to 32 s.", "Our DFT code, r²SCAN relaxation (3 atoms, 588 k-points, 5 steps): 21 s on 4 vCPUs (Intel Xeon).", "Our DFT code, r²SCAN relaxation (3 atoms, 3,388 k-points, 5 steps): 14 s on 16 vCPUs (AMD EPYC).", "Our DFT code, r²SCAN single point with band energies (3 atoms, 648 k-points, bands at 524 k-points): 8 s on 4 vCPUs (AMD EPYC).", "Our DFT code, r²SCAN single point with density of states (3 atoms, 2,662 k-points): 16 s on 4 vCPUs (AMD EPYC).", "Our DFT code, r²SCAN+SOC single point with density of states (3 atoms, 2,662 k-points): 12 s on 16 vCPUs (AMD EPYC).", "Together these used 13 vCPU-minutes."]}}